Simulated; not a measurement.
{"formula": "Cs2TlCrF6", "space_group": "Fm-3m", "property": "effective masses", "method": {"name": "r²SCAN+U without spin–orbit coupling or phonons, as the bare bands' conductivity masses, averaged over each edge's carriers at 300 K", "program": "The DFT code and BoltzTraP2 26.3.1"}, "notes": ["The distance to the next band is the least at one k-point, among the states within 0.1 eV of the edge.", "The masses are averaged over magnetic domains.", "Spin–orbit coupling on its heavy atoms can change the masses markedly.", "The moments are held in their order, which a real crystal may have lost at 300 K. Another order, even of nearly the same energy, can halve or double a heavy mass.", "Values are capped at 50 mₑ. A heavier mass is only rough, and the interpolation's noise can make it far too light.", "These masses can depend strongly on the U, and with the same U two codes differed by a quarter in one of our tests. Real carriers in such a crystal may hop as small polarons, which are left out.", "The remaining notes are on the crystal's structure and ground state.", "In our tests on five chlorides and bromides, the gap in r²SCAN with a U was up to 1.5 eV too narrow. We have tested no fluoride, whose gap may be several eV too narrow.", "With spin–orbit coupling a gap in r²SCAN+U is usually too narrow, so it needn't be nearer the real one than the gap without.", "r²SCAN+U can choose the wrong magnetic order, or give one to a crystal that really has none."], "caution": "Some of these results are doubtful; see the notes after them.", "values": {"electron_mass_mₑ": 9.5, "electron_density_of_states_mass_mₑ": 17, "effective_density_of_conduction_states_at_300_K_per_cm3": 1.8e+21, "distance_to_the_next_conduction_band_of_its_spin_eV": 0.0, "hole_mass_mₑ": "over 50", "hole_density_of_states_mass_mₑ": 49, "effective_density_of_valence_states_at_300_K_per_cm3": 8.5e+21, "distance_to_the_next_valence_band_of_its_spin_eV": 0.0}, "structure": {"cell": {"a": 9.172}, "sites": [["Cs", "8c", 0.25, 0.25, 0.25], ["Tl", "4a", 0, 0, 0], ["Cr", "4b", 0.5, 0.5, 0.5], ["F", "24e", 0.2905, 0, 0]], "relaxed_in": "r²SCAN+U (U = 1 eV on Cr)", "starting_structure": "a calculated one from the Materials Project"}, "ground_state": {"method": "r²SCAN+U", "program": "dft", "energy_above_hull_meV_per_atom": 0, "magnetic_order": "antiferromagnetic", "kind_of_order_is_decided_in_this_method": false}, "notes_on_the_results": {"notes": ["Holes: 180 mₑ in all directions. Their density-of-states mass, with all bands and valleys, is 48.5 mₑ. At the edge's own wavevector, the next band of its spin lies 0.01 eV lower. Among the states within 0.1 eV of the edge, that vertical distance falls to zero.", "The magnetic cell is twice as large as the crystal's primitive cell. That folds the bands, so the next band can be the same one, brought from another wavevector.", "The remaining notes are on the crystal's structure and ground state.", "The magnetic order is undecided, since the lowest states are too close to rank with confidence.", "The gap depends on the order: in r²SCAN+U and on the same k-points, another state, with a net moment of 3.0 μB per formula unit, has a gap that is 0.17 eV narrower."], "on_the_method": {"known_error": "We have no test on magnets or on bands as narrow as its electrons' and holes', whose masses depend strongly on the functional and the U, and whose real carriers often hop as small polarons."}}, "run_times": {"this_property": ["r²SCAN+U single point with band energies, 6 runs (20 atoms, 108 k-points, spin-polarised): from 9 s (bands at 10 k-points) to 1.9 min (bands at 320 k-points) on 16 vCPUs, summing to 5.1 min.", "BoltzTraP2, band interpolation and Boltzmann transport (20 atoms, 10 bands, 172 irreducible k-points): 5 s on 4 vCPUs (AMD EPYC).", "Together these used 82 vCPU-minutes."]}}